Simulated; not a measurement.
{"property": "capture of carriers at a defect's level", "host": "4H-SiC", "formula": "SiC", "space_group": "P6_3mc", "defect": "S on a site of C next to Ti on a site of Si", "symbol": "S_C–Ti_Si", "level": "(+1/0)", "lies_on": "the quasi-cubic site of C and the quasi-cubic site of Si", "series": ["Capture at the levels of S_C–Ti_Si in 4H-SiC", "Capture at the (+1/0) level of S_C in 4H-SiC, alone and with a neighbouring defect", "Capture at the (+1/0) level of Ti_Si in 4H-SiC, alone and with a neighbouring defect"], "method": "Every value is calculated by DFT, and not measured, in our plane-wave PAW DFT code. Each is under its method's name: the screened hybrid HSE06; DD-r²SCAN, which is r²SCAN with a share of 1/ε∞ = 0.151 of unscreened exact exchange; the middle-range hybrid HISS; or plain r²SCAN, whose gap is too narrow. The cell has 160 sites, on r²SCAN's lattice, with a shifted 2×2×2 k-mesh and smooth cutoffs centred on 390 eV (HSE06, DD-r²SCAN, HISS and r²SCAN). Each charge's start came from a search of many sites, shapes and spins in r²SCAN and HSE06, on an earlier build. HSE06 relaxed those starts. To find two states that a downhill path joins, one charge's structure is then given the other charge and relaxed. Each method relaxed both states at those spins, and followed each along the line through the minima, with closed shells kept unpolarised. Lower electronic states were searched for at both minima's structures, and not at the other points. The points take a looser SCF tolerance than the default, which moved a test's energy by under 0.2 meV. Where the carrier leaves its orbital on the defect, the difference of the two curves is extended as a straight line. Levels have Kumagai and Oba's correction (Phys. Rev. B 89, 195205), and count from that method's own band edges. The ions beyond the cell are added, as a second vibration that a point charge displaces, to the relaxation energies, Huang–Rhys factors, light, barriers and cross-sections. Cross-sections follow Alkauskas, Yan and Van de Walle (Phys. Rev. B 90, 075202), on each method's anharmonic curves. All take HSE06's electron–phonon coupling with the bands within 26 meV of the edge, uncorrected for the cell's charge, and a point charge's Sommerfeld factor at HSE06's harmonic mean mass. That analysis is by our own code. There is no spin–orbit coupling, dispersion term, vibrational entropy or narrowing of the gap by vibrations.", "lab_check": {"result": "This kind missed most of the marks that were set before it was compared with measurements. Only its levels passed. The figures are HSE06's, mostly for Si, Ge and GaN, and no gate oxide or silicon nitride was checked.", "levels": "Passed in HSE06 and DD-r²SCAN, and missed in the other two. 55 of 57 were found, and missed by 0.13 eV on average (10% of the gap), and by up to 0.67. DD-r²SCAN's missed by 0.13, HISS's by 0.18 and r²SCAN's by 0.28. Differences within a host missed by 0.14 eV, which is 90% of their mean size, though those over 0.2 eV had the right sign in 93% of pairs. The only three in oxides (Ga₂O₃ and ZnO) were all about 0.4 eV too shallow (34 to 71% of their depth). HSE06's gaps of GaN and AlN are 8% too narrow, and the other hybrids' 5 to 16% too wide. Oxides' gaps may be further off.", "relaxation_energies": "Missed. 20 were too large by 0.17 eV on average (53% of the measured mean), as an offset and not a factor, and the other hybrids' were larger still. In GaN about 0.07 eV of that comes from how the measured ones are defined. Changes within a host were good to 28%, and those over 0.1 eV had the right sign in 96% of pairs. Ten phonon energies were 37% too low, largely as they leave out the ions beyond the cell.", "light": "Missed. All 16 energies were too low, by 0.45 eV on average (17%; DD-r²SCAN's missed by 12% and HISS's by 11%) and by up to 1.3 in ZnO, though changes over 0.2 eV within a host all had the right sign. Ten widths in GaN were within 11% on average, but their order was unreliable.", "cross_sections": "Missed badly. 30 of 44 got a value. The 16 that release under three times their relaxation energy were off by a median factor of 10, and by up to 10⁵. The other 14 were off by a median factor of about 6,000, and by up to 10¹⁰ or more, nearly all too low, as were all 7 at attractive centres.", "barriers": "Missed. The cross-sections' own had a value for only 11, which missed by 0.02 eV on average, or as much as their size. Of the 16 classical barriers on the curves, 8 were under 0.1 eV, and the rest were 0.12 to 2.3 eV. So a high barrier or a small cross-section here doesn't show that the real capture is slow."}, "known_error": "A random sample, of 69 levels of 25 defects, was repeated in HSE06 in a cell about twice as large, at one k-point. In gaps over 2 eV the levels moved by 0.3% of the gap on average, the relaxation energies by 1.5% of their mean and the barriers by 5% of theirs. In narrower gaps those were 1.3%, 7% and 27%, the last mostly in a few cases. Cross-sections typically moved under twofold, but at worst by over 10⁵ (in Ge). By the later, fuller set of those repeats, about one in nine distances between the minima, and one in seven Huang–Rhys factors, moved by 10% or more. Searching 26 crossings in all coordinates changed their barriers by about 20% of their mean, and lowered 5 by over 0.1 eV. In a small cell, VASP's HSE06 repeated 172 sums of the two relaxation energies to 0.3% of their mean in the wider gaps, and to 0.5% in the narrower. In one more it ended in another electronic state, and was 55% higher. A barrier that rests on an extended curve is rough. Searching 61 defects again, with three times the random moves, found a lower state at 7 of their 183 stable charges (4%).", "definitions": "Q is the mass-weighted distance along the straight line from the higher charge's minimum (x = 0) to the lower's (x = 1). A charge's relaxation energy is its energy at the other's structure above its own minimum. Its phonon energy is from the cell's curvature along Q about that minimum, and its Huang–Rhys factor counts the phonons in its relaxation. A barrier on the curves is the least classical energy at which the two states meet, with the carrier at its band's edge. Tunnelling or a crossing off the line can make a real activation energy far lower, and a repulsive centre's field adds to it. Marcus's is (released − λ)²/4λ, for the mean relaxation energy λ, where the two are within twofold. A capture is inverted if it releases more than the final charge's relaxation energy. Light's energies are vertical ones, between the level and that band's edge. They're given where they lie in the gap and both charges keep the carrier on the defect, and don't show that it glows. A width is at half height, for a Gaussian. It takes one vibration along the line for all those in the cell, and so is narrower than they would give wherever soft and stiff ones both take part. A cross-section is for direct capture by many phonons alone, into one final structure, and is the coefficient over √(3kT/m), with the density-of-states mass. It leaves out capture through excited or hydrogen-like states, other vibrations, Auger capture and light, so a real one can be far larger. The carrier is taken to be in its band, though many oxides trap holes by themselves. A host's atom between the sites, with an empty site beside it, has sometimes just swung aside by about 1 Å, with its bonds whole. A small v is a vacancy.", "band_gap_eV": {"HSE06": 3.14, "DD-r²SCAN": 3.5, "HISS": 3.68, "r²SCAN": 2.61}, "level_above_valence_band_eV": {"HSE06": 2.69, "DD-r²SCAN": 2.81, "HISS": 3.03, "r²SCAN": 2.24}, "distance_between_the_minima_u½Å": {"HSE06": 0.79, "DD-r²SCAN": 0.79, "HISS": 0.8, "r²SCAN": 0.74}, "longest_move_of_an_atom_Å": {"HSE06": 0.09, "DD-r²SCAN": 0.09, "HISS": 0.09, "r²SCAN": 0.08}, "part_of_each_relaxation_energy_from_ions_beyond_the_cell_eV": 0.09, "states": [{"charge": 1, "net_spin_μB": 1, "structure_in_HSE06": "One S lies on a 4-fold site of C, with 3 Si at 2.17 to 2.19 Å and 1 Ti at 2.39 Å. One Ti lies 0.64 Å from a 4-fold site of Si, with 4 C at 1.97 to 2.40 Å, 1 S at 2.39 Å and 1 Si at 2.64 Å. Those two atoms are 2.39 Å apart.", "relaxation_energy_eV": {"HSE06": 0.34, "DD-r²SCAN": 0.35, "HISS": 0.39, "r²SCAN": 0.3}, "phonon_energy_meV": {"HSE06": 58, "DD-r²SCAN": 60, "HISS": 63, "r²SCAN": 57}, "Huang_Rhys_factor": {"HSE06": 5.1, "DD-r²SCAN": 5.1, "HISS": 5.5, "r²SCAN": 4.4}}, {"charge": 0, "net_spin_μB": 2, "structure_in_HSE06": "One S lies on a 4-fold site of C, with 3 Si at 2.16 to 2.17 Å and 1 Ti at 2.31 Å. One Ti lies 0.57 Å from a 4-fold site of Si, with 4 C at 2.06 to 2.50 Å and 1 S at 2.31 Å. Those two atoms are 2.31 Å apart.", "relaxation_energy_eV": {"HSE06": 0.33, "DD-r²SCAN": 0.34, "HISS": 0.38, "r²SCAN": 0.27}, "phonon_energy_meV": {"HSE06": 57, "DD-r²SCAN": 59, "HISS": 62, "r²SCAN": 55}, "Huang_Rhys_factor": {"HSE06": 4.9, "DD-r²SCAN": 5.0, "HISS": 5.5, "r²SCAN": 4.1}}], "electron_capture": {"reaction": "S_C–Ti_Si(+1) + e⁻ → S_C–Ti_Si(0)", "centre": "attractive", "energy_released_eV": {"HSE06": 0.46, "DD-r²SCAN": 0.69, "HISS": 0.65, "r²SCAN": 0.36}, "barrier_rests_on_an_extended_curve_in": "HSE06 and r²SCAN", "barrier_on_the_curves_eV": {"HSE06": 0.01, "HISS": 0.05, "r²SCAN": 0.01}, "Marcus's_barrier_eV": {"HSE06": 0.01, "DD-r²SCAN": 0.09, "HISS": 0.05, "r²SCAN": 0.01}, "emitted_light_eV": {"HSE06": 0.13, "DD-r²SCAN": 0.35, "HISS": 0.27, "r²SCAN": 0.09}, "absorbed_light_that_frees_the_carrier_eV": {"HSE06": 0.8, "DD-r²SCAN": 1.04, "HISS": 1.04, "r²SCAN": 0.66}, "direct_multiphonon_cross_section_at_300_K_cm²": {"HSE06": 4.7e-14, "DD-r²SCAN": 1.2e-14, "HISS": 2.4e-14, "r²SCAN": 4.7e-14}, "its_range_among_the_hybrids_in_decades": 0.6, "in_HSE06": {"coupling_eV_per_u½Å": 0.066, "coupling_taken_at": "S_C–Ti_Si(0)", "Sommerfeld_factor_at_300_K": 9.5, "coefficient_at_300_K_cm³_per_s": 9.2e-07, "cross_section_cm²": {"150 K": 9.1e-14, "450 K": 3.2e-14}, "its_activation_energy_near_300_K_eV": -0.02}}, "hole_capture": {"reaction": "S_C–Ti_Si(0) + h⁺ → S_C–Ti_Si(+1)", "centre": "neutral", "energy_released_eV": {"HSE06": 2.69, "DD-r²SCAN": 2.81, "HISS": 3.03, "r²SCAN": 2.24}, "barrier_rests_on_an_extended_curve_in": "HSE06, DD-r²SCAN, HISS and r²SCAN", "barrier_on_the_curves_eV": {"HSE06": "over 2.5", "DD-r²SCAN": "over 2.5", "HISS": "over 2.5", "r²SCAN": "over 2.5"}, "Marcus's_barrier_eV": {"HSE06": "over 2.5", "DD-r²SCAN": "over 2.5", "HISS": "over 2.5", "r²SCAN": "over 2.5"}, "emitted_light_eV": {"HSE06": 2.34, "DD-r²SCAN": 2.46, "HISS": 2.65, "r²SCAN": 1.94}, "its_width_at_0_K_eV": {"HSE06": 0.38, "DD-r²SCAN": 0.38, "HISS": 0.4, "r²SCAN": 0.36}, "absorbed_light_that_frees_the_carrier_eV": {"HSE06": 3.01, "DD-r²SCAN": 3.15, "HISS": 3.41, "r²SCAN": 2.52}, "doubts_on_the_cross_section": "In HSE06 the capture releases over three times its relaxation energy, where one vibration gives far too little, and other routes usually take over.", "direct_multiphonon_cross_section_at_300_K_cm²": {"HSE06": "under 1e-24", "DD-r²SCAN": "under 1e-24", "HISS": "under 1e-24", "r²SCAN": "under 1e-24"}, "in_HSE06": {"coupling_eV_per_u½Å": 0.04, "coupling_taken_at": "S_C–Ti_Si(+1)", "Sommerfeld_factor_at_300_K": 1.0}}, "agreement_between_methods": {"the_level_lies": {"in the gap's upper half": "HSE06, DD-r²SCAN, HISS and r²SCAN"}, "the_lower_barrier_on_the_curves_is": {"the electron's": "HSE06, DD-r²SCAN, HISS and r²SCAN"}, "the_electron's_capture_is": {"inverted": "HSE06, DD-r²SCAN, HISS and r²SCAN"}, "the_hole's_capture_is": {"inverted": "HSE06, DD-r²SCAN, HISS and r²SCAN"}, "range_of_λ_among_the_hybrids_as_percent_of_its_mean": 14}, "atoms_in_HSE06": {"orbital_that_takes_the_carrier": "By Löwdin's projections at x = 0.5 and one k-point, which can make like atoms differ, it has 69% on Ti1 (mostly d), and 3% on the half of the atoms that is furthest from the defect.", "bonds_and_near_distances_that_change_most_Å_from_+1_to_0": ["C4–Ti1 2.401 → 2.498", "C1–Ti1 1.972 → 2.061", "S1–Ti1 2.385 → 2.308", "Si4–Ti1 2.643 → 2.707", "Si4–C1 1.872 → 1.825", "Si5–C4 1.953 → 1.922"], "columns": "atom | place at x = 0, in Å from the defect's middle | move to x = 1, in Å | moments at x = 0 and 1, in μB | Bader charges likewise", "nearest_atoms": ["S1 | -0.02 -0.02 1.19 | -0.01 -0.01 -0.01 | 0.04 0.13 | -1.56 -1.66", "Ti1 | 0.02 0.02 -1.19 | -0.04 -0.03 0.07 | 0.69 1.15 | 1.66 1.49", "C1 | 1.73 0.99 -1.24 | 0.03 0.02 -0.03 | 0.00 0.04 | -2.68 -2.79", "C2 | -1.77 0.96 -1.25 | -0.03 0.03 -0.02 | 0.03 0.04 | -2.72 -2.79", "C3 | -0.04 -2.02 -1.25 | 0.01 -0.05 -0.02 | 0.03 0.04 | -2.72 -2.79", "Si1 | -0.03 1.99 2.03 | 0.00 -0.02 0.00 | 0.01 0.03 | 2.84 2.83", "Si2 | 1.72 -1.03 2.03 | -0.01 0.01 0.00 | 0.01 0.03 | 2.84 2.83", "Si3 | -1.77 -1.03 2.02 | 0.01 0.01 0.00 | 0.00 0.03 | 2.84 2.83", "C4 | -0.03 -0.03 -3.59 | 0.01 0.01 -0.03 | 0.02 0.03 | -2.79 -2.83", "Si4 | 1.60 0.92 -3.11 | -0.01 -0.01 0.02 | 0.01 0.04 | 2.83 2.85", "Si5 | -0.03 -0.02 -5.55 | 0.00 0.00 0.00 | 0.00 0.01 | 2.83 2.84"]}, "curves_in_HSE06": {"columns": "x | Q in u½Å | the cell's energy in eV above its own minimum, of S_C–Ti_Si(+1) | of S_C–Ti_Si(0). Brackets mark a point that the curve leaves out, as one charge's electrons are changing their state there or before it, and a dash one that wasn't obtained.", "points": ["-3.20 | -2.54 | 2.588 | –", "-2.34 | -1.86 | 1.397 | –", "-1.53 | -1.22 | 0.600 | –", "-0.74 | -0.59 | 0.141 | (0.598)", "0.00 | 0.00 | 0.000 | 0.240", "0.25 | 0.20 | 0.016 | 0.136", "0.50 | 0.40 | 0.064 | 0.061", "0.75 | 0.60 | 0.143 | 0.015", "1.00 | 0.79 | 0.253 | 0.000", "1.76 | 1.39 | (0.679) | 0.143", "2.55 | 2.02 | – | 0.603", "3.35 | 2.66 | – | 1.402", "4.19 | 3.33 | – | 2.602"]}, "host_crystal": {"primitive_cell_Å": ["3.0779 0.0000 0.0000", "-1.5390 2.6655 0.0000", "0.0000 0.0000 10.0772"], "supercell_matrix": [[0, 4, 0], [2, -1, -1], [-5, -2, 0]], "nearest_image_Å": 12.3, "means_over_directions_in_r²SCAN": {"optical_permittivity": 6.64, "static_permittivity": 10.0, "mean_longitudinal_optical_phonon_meV": 121}, "masses_of_one_band_and_valley_in_HSE06": {"electron": {"density_of_states": 0.35, "harmonic_mean": 0.34}, "hole": {"density_of_states": 1.6, "harmonic_mean": 0.68}}}, "run_times": ["HSE06 relaxation and search for lower electronic states in our DFT code, 3 runs (160 atoms): 26 to 59 s each on one H100.", "HSE06 in our DFT code: both charges' relaxations, the points of both curves, and the searches for lower electronic states (160 atoms): 208 s on one H100.", "HSE06 relaxation of the perfect supercell, and band edges in the primitive cell, in our DFT code (160 atoms): 12 s on one H200.", "HSE06 electron–phonon couplings with the band edges in our DFT code (160 atoms): 167 s on one H100.", "DD-r²SCAN in our DFT code: both charges' relaxations, the points of both curves, and the searches for lower electronic states (160 atoms): 277 s on one H100.", "DD-r²SCAN relaxation of the perfect supercell, and band edges in the primitive cell, in our DFT code (160 atoms): 15 s on one H100.", "HISS in our DFT code: both charges' relaxations, the points of both curves, and the searches for lower electronic states (160 atoms): 343 s on one H100.", "HISS relaxation of the perfect supercell, and band edges in the primitive cell, in our DFT code (160 atoms): 33 s on one H200.", "r²SCAN in our DFT code: both charges' relaxations, the points of both curves, and the searches for lower electronic states (160 atoms): 1,390 s on 32 vCPUs (AMD EPYC 9755).", "r²SCAN relaxation of the perfect supercell, and band edges in the primitive cell, in our DFT code (160 atoms): 17 s on 32 vCPUs (AMD EPYC)."]}